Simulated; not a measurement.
{"formula": "Ba4Te2SeS", "space_group": "P2/m", "property": "refractive index and optical absorption", "method": {"name": "r²SCAN+rVV10 by independent particles, moved to HSE06's gap, without excitons, local fields, phonons or spin–orbit coupling", "program": "dft", "known_error": "In our tests on 54 crystals with direct gaps over 1.2 eV, it missed the refractive index measured below the gap by 3% on average, while Abbe numbers were about a quarter too high, and absorption near the edge was often only half the measured."}, "notes": ["If p, d or f levels of Te form a band edge, spin–orbit coupling mixes them, which can brighten a weak or forbidden transition, though not one that parity forbids, and can shrink the spread between polarisations.", "The onsets share the error of HSE06's gap. In our tests on 150 semiconductors to which it gave 1 to 4 eV, HSE06 missed the measured gap by 0.3 eV on average, and was up to about 1 eV too narrow in ionic ones.", "The remaining notes are on the crystal's structure and ground state.", "The gap in r²SCAN+rVV10 is typically 20 to 30% too narrow, by our tests.", "With spin–orbit coupling a gap in r²SCAN+rVV10 is usually too narrow, so it needn't be nearer the real one than the gap without."], "caution": "Some of these results are doubtful; see the notes after them.", "values": {"refractive_index_at_long_wavelengths": 2.26, "electronic_permittivity": 5.12, "refractive_index_at_589_nm": 2.44, "birefringence_at_long_wavelengths": 0.008, "birefringence_at_589_nm": 0.003, "abbe_number": null, "onset_of_direct_absorption_at_1_per_μm_eV": 2.69, "onset_above_band_gap_eV": 0.34, "onset_of_direct_absorption_at_10_per_μm_eV": 2.97, "direct_absorption_at_589_nm_per_μm": 0, "efficiency_of_an_ideal_solar_cell_0.5_μm_thick_by_direct_absorption_percent": 7.9}, "structure": {"cell": {"a": 8.259, "b": 4.767, "c": 8.297, "beta": 109.37}, "sites": [["Ba", "2m", 0.2479, 0, 0.7322], ["Ba", "2n", 0.2603, 0.5, 0.27], ["Te", "1a", 0, 0, 0], ["Te", "1e", 0.5, 0.5, 0], ["Se", "1f", 0, 0.5, 0.5], ["S", "1g", 0.5, 0, 0.5]], "relaxed_in": "r²SCAN+rVV10", "starting_structure": "a calculated one from the Alexandria database"}, "ground_state": {"method": "r²SCAN+rVV10", "program": "dft", "energy_above_hull_meV_per_atom": 24, "magnetic_order": "none"}, "notes_on_the_results": {"notes": ["Every transition is moved up by 0.44 eV, which makes the least direct gap 2.35 eV, as in HSE06. That is also its band gap.", "The transition across r²SCAN+rVV10's least direct gap, at Γ, is weak: its Kane energy 2|p|²/m is 0.01 eV, as a mean over polarisations. That is summed over the 2 transitions within about 0.03 eV of the lowest. The first transition at that point whose mean Kane energy is 1 eV or more lies 0.34 eV higher.", "Direct absorption that is under 1 per μm, but can still matter in a thick piece, begins at the least direct gap of 2.35 eV.", "Some polarisation reaches 1 per μm at 2.68 eV, and at 2.83 eV all of them do, a spread of 0.15 eV. The first polarisation lies along b and the last perpendicular to the ab plane, 90° apart.", "Up to 9 eV, the mean ε₂, smoothed, has a peak of 7.7 at 6.3 eV.", "The mean index rises by 0.2070 from 656 to 486 nm, for an Abbe number of 7.0, which doesn't count, since the crystal absorbs at or near those wavelengths.", "Sunlight (AM1.5G) offers 8.2 mA/cm² above the band gap of 2.35 eV, of which a film 500 nm thick on a mirror, with no reflection at its front, absorbs 4.2. With only the radiative loss of a perfect absorber with that gap, a film's efficiency would be 7.9%.", "Spin–orbit coupling, which is left out, narrows the least direct gap by 0.25 eV, and may move the onsets by as much. The absorption at 589 nm could then be much stronger."]}, "run_times": {"this_property": ["HSE06 single point with band energies (8 atoms, 45 k-points, bands at 5 k-points): 20 s on 16 vCPUs (AMD EPYC).", "r²SCAN+rVV10 single point with independent-particle optics, 2 runs (8 atoms, 54 k-points): 28 s (1 k-point for the optics, 38 empty bands) and 11 min (73 empty bands) on 4 vCPUs (AMD EPYC).", "Together these used 51 vCPU-minutes."]}}